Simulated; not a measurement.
{"formula": "MgNi2O3(O2)", "space_group": "Cmcm", "property": "Bader charges", "method": {"name": "r²SCAN+U (U = 2.4 eV on Ni), with Bader's analysis of the density", "program": "our DFT code", "known_error": "In our tests on over 100 crystals, our DFT code's and VASP's mean charges of an element differed by 0.01 e in the median, and by about 0.3 e at most, in perchlorates, where our DFT code's match a calculation with all the electrons."}, "notes": ["Sites are numbered by element in the order of the structure's list, and are given only where an element's atoms differ by 0.05 e or more.", "A Bader charge is not an oxidation state: in a salt it's usually smaller, and in an alloy it also counts how the atoms share the space.", "Our own script averages the atoms' charges, and gives any maximum of the density on a bond between two like atoms of a non-metal or metalloid to those atoms.", "Electrons between the atoms, as in an electride, count as an atom's unless the density has a maximum there.", "The remaining notes are on the crystal's structure and ground state.", "The crystal's O₂ or O₃ groups have unpaired electrons, which r²SCAN+U spreads into a band. The superoxides of K, Rb and Cs are really insulators (Kováčik et al., 2012, arXiv:1206.1423), and this crystal may well be one too.", "r²SCAN+U can choose the wrong magnetic order, or give one to a crystal that really has none."], "caution": "The crystal's structure or ground state is in some doubt; see the notes after the results.", "structure": {"cell": {"a": 3.842, "b": 10.577, "c": 10.377}, "sites": [["Mg", "4c", 0, 0.1022, 0.25], ["Ni", "8f", 0, 0.2603, 0.597], ["O", "4c", 0, 0.6402, 0.25], ["O", "8f", 0, 0.0913, 0.6857], ["O", "8f", 0, 0.208, 0.0804]], "relaxed_in": "r²SCAN+U (U = 2.4 eV on Ni)", "starting_structure": "a calculated one from the Alexandria database"}, "values": {"mean_charges_e": {"Mg": 1.76, "Ni": 1.38, "O": -0.9}, "charges_of_unlike_sites_e": {"O1": -1.32, "O2": -0.4, "O3": -1.21}, "mean_basin_volumes_Å3": {"Mg": 4.8, "Ni": 9.8, "O": 15.0}}, "ground_state": {"method": "r²SCAN+U", "program": "our DFT code", "energy_above_hull_meV_per_atom": 179, "magnetic_order": "antiferromagnetic", "kind_of_order_is_decided_in_this_method": false}, "notes_on_the_results": {"notes": ["The basins leave out 6% of the cell, where the density is under 0.001 electrons per bohr³.", "The remaining notes are on the crystal's structure and ground state.", "Another structure of this formula, one from the Materials Project in space group P2_1/m, lies 9 meV per atom below the crystal.", "The magnetic order is undecided, since the lowest states are too close to rank with confidence."]}, "run_times": {"this_property": ["Our DFT code, r²SCAN+U single point with Bader charges (32 atoms, 240 k-points, spin-polarised): 3.5 min on 16 vCPUs (Intel Xeon)."]}}